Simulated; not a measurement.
{"formula": "CaZn9Al2", "space_group": "I4_1/amd", "property": "orbital make-up of the electronic states", "method": {"name": "r²SCAN, with Löwdin's projections of the states", "program": "our DFT code", "known_error": "In our tests on 61 crystals, our DFT code and VASP agreed within 0.05 eV on a centre and 1 point on a share nine times in ten, but another choice of orbitals often changes a share by 10 to 60% of itself, and typically moves a centre by 0.1 eV, or by 0.3 for an early metal's d and 0.7 for a metal's p."}, "notes": ["Our DFT code projects the states on free atoms' orbitals, made orthogonal by Löwdin's method, and our own script averages over energy, so counts and shares are approximate.", "A shell's centre is the mean energy of the middle 80% of its filled states, over all its element's atoms, and its marks are the means around their 10% and 90% points. Its count includes its share of the bonds, so a formally empty shell has one too.", "In our tests against measurement (in arXiv:1505.05245 and arXiv:2007.11150), r²SCAN put the d states of Zn and Cd 1.6 to 3.2 eV too high.", "Energies are from the Fermi level, and states are counted down to −17 eV. A shell may have gaps between its marks, so its centre is a mean and needn't be a level. Weight in a distant band can pull a mark far out, and the centre too.", "Densities of states are of both spins, and are converged to about 5%, except beside narrow peaks and in dips. Those at the Fermi level are averaged over about 0.1 eV, so beside a steep edge they take in its tail.", "The empty d shell of Ca is projected on for the shares, and not for the counts.", "The d shell of Ca is wide enough to take in part of the neighbours' states, so its weight at the Fermi level can be too high."], "caution": "Some of these results are doubtful; see the notes after them.", "values": {"filled_shells": {"Zn 3d": {"electrons_per_atom": 10.0, "centre_eV": -8.02, "lower_mark_eV": -8.6, "upper_mark_eV": -7.5}, "Al 3p": {"electrons_per_atom": 3.6, "centre_eV": -3.97, "lower_mark_eV": -8.5, "upper_mark_eV": -1.1}}, "states_at_the_fermi_level_per_eV_per_atom": 0.27, "mean_states_per_eV_per_atom_in_ranges_from_the_fermi_level": {"−1.5 to 0 eV": 0.24, "−0.3 to 0 eV": 0.29, "0 to 0.3 eV": 0.24, "0 to 1.5 eV": 0.29}, "shares_at_the_fermi_level_percent": {"Al 3p": 16, "Ca 3d": 12, "Zn 3d": 2, "the rest": 69}, "states_at_the_fermi_level_per_eV_per_atom_of_its_element": {"Ca 3d": 0.39, "Zn 3d": 0.009, "Al 3p": 0.26}}, "structure": {"origin_choice": 2, "cell": {"a": 10.519, "c": 6.95}, "sites": [["Ca", "4a", 0, 0.75, 0.125], ["Zn", "4b", 0, 0.25, 0.375], ["Zn", "32i", 0.1217, 0.0433, 0.1747], ["Al", "8d", 0, 0, 0.5]], "relaxed_in": "r²SCAN", "starting_structure": "a calculated one from the Alexandria database"}, "ground_state": {"method": "r²SCAN", "program": "our DFT code", "energy_above_hull_meV_per_atom": 39, "magnetic_order": "none"}, "notes_on_the_results": {"notes": ["Within 1.5 eV of the Fermi level the density of states, per eV and atom and averaged over about 0.1 eV, is highest (0.34) at the upper end of that range. Within 1.5 eV of the Fermi level it is lowest (0.19) at −0.65 eV.", "The rest of the states lies in shells that aren't named, such as most elements' outer s, or in no orbital, as between the atoms. At the Fermi level it is so large that the named shells are a poor description. Most metals' empty p shells aren't projected on, so their neighbours' counts and shares take in part of that weight."]}, "run_times": {"this_property": ["Our DFT code, r²SCAN single point with density of states, 2 runs (24 atoms, 6×6×6 k-mesh, 12×12×12 k-mesh for the density of states): 1.9 to 2.5 min each on 16 vCPUs (Intel Xeon).", "Of these, the runs added for the analysis of the shells (methods run: r²SCAN) used 30 vCPU-minutes.", "Of these, the runs added for the analysis of the Fermi level (methods run: r²SCAN) used 39 vCPU-minutes.", "A calculation may also rest on runs that weren't added for it."]}}